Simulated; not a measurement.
{"step": "Rh(hfac)(CO)2* + O* → Rh(hfac)(CO)* + CO2*", "abbreviations": {"hfac": "hexafluoroacetylacetonate, C5HO2F6"}, "face": "Rh(100)", "about": "Part of a network of reactions for the thermal atomic layer deposition of Rh on itself. The slab was cut from the crystal at rev-vdW-DF2's lattice (a = 3.811 Å), and is 7.6 Å thick, with its lowest 60% of atoms held. In rev-vdW-DF2 its surface energy is 14% above that of the lowest face that was tried, (111). In rev-vdW-DF2's tests of this slab with Cl, CO and an adatom, a finer k-mesh than the energies' moved an energy of adsorption by up to 0.01 eV (0.6%), a wider cell (where the site was the same) by 0.007 eV (0.4%), and more held layers by 0.02 eV (1.1%), where the percentages are of those energies' mean size.", "method": "Plane-wave PAW DFT in our DFT code. rev-vdW-DF2 made the structures and vibrations, from starts that learned potentials proposed, and r²SCAN+rVV10, optB88-vdW and RPBE are single points on those structures. optB88-vdW is close kin to rev-vdW-DF2, so their agreement shows little, and RPBE has no dispersion, so it binds large fragments too weakly. A star marks what is adsorbed. Each fragment is alone in its cell on a clean face, where a film that grows is crowded and rough. Energies are electronic, with no zero-point energy unless they say so. The slab is Rh125, with its lowest 75 atoms held, in a cell of 1.82 nm² by 25 Å, with a dipole correction. Its k-mesh is 2×2 shifted for structures and 3×3 shifted for energies, which are extrapolated from a Gaussian smearing of 0.2 eV. Each energy had a search for lower electronic states. rev-vdW-DF2's also tested for a magnet, and the other methods have spin only where it found one. Reactants and products are each at their lowest found, and apart, from runs that aren't among those timed here. For a metal complex that any cycle doses, a whole silane, H2, O2, O3 and N2O, that is only among the forms in which it lands from the gas.", "search": "The learned potential PET-MAD began 36 scans and 80 guesses with the bonds half made, and refined the lowest.", "known_errors": ["Against 9 binding energies of H, O and small molecules on Ru, Rh and Ir, derived from measurements, the mean absolute error was 0.33 eV (29% of the mean size) in rev-vdW-DF2, 0.49 (43%) in r²SCAN+rVV10, 0.33 (29%) in optB88-vdW and 0.29 (25%) in RPBE. In rev-vdW-DF2, all of them were too strong. RPBE's error is mostly that of NH₃ and two alkanes, which it binds too weakly or not at all. In rev-vdW-DF2, 7 differences between them of over 0.2 eV (0.61 on average) were 25% off, and 100% had the right sign. So rev-vdW-DF2 missed our pass mark (0.2 eV and 25%, with differences under 50% off and 85% right in sign). Trends between faces are barely tested. No measured case had a halogen, a precursor or a large ligand, or was on Mo or a compound.", "In all 26 whole reactions that were checked against tabulated enthalpies (of metal halides, carbonyls and RuO₄), all four methods put the way from the gaseous precursor to the film too far uphill, by a mean 1.6 to 1.9 eV a molecule (47% to 57% of the mean size). Their spread doesn't show this error, and how it's shared among the steps is unknown.", "A random 162 steps were searched again on PET-MAD alone, about three times as hard and from another seed. In rev-vdW-DF2 its top was over 0.1 eV lower (about 14% of a typical barrier) in 24, and that much higher in 11. Only 10 of the lower ones were converged saddles that lead to the products, and those were at most 0.5 eV lower.", "As a test of the program alone, VASP made r²SCAN+rVV10 single points on the same structures for 1099 steps of smaller fragments without spin. Its barriers differed from our DFT code's by a mean 0.004 eV (0.6% of their mean size), and by at most 0.03."], "outcome": "Its barrier is unknown, which doesn't show that the step is slow. The search with the potential found no path from these reactants to these products.", "reaction_energy_eV": {"rev-vdW-DF2": 0.6, "r²SCAN+rVV10": 0.61, "optB88-vdW": 0.64, "RPBE": 0.56, "range": "0.08 eV, 13% of their mean size (0.04 eV without RPBE)", "signs": "agree"}, "notes": ["Whatever has over nine atoms other than H is in a wider cell than the rest. Each energy is taken against its own cell's clean slab."], "run_times": ["a search for a fragment's poses with the learned potential PET-MAD (144 atoms): 3,567 s on 16 vCPUs (Intel Xeon).", "a search for a step's saddles with the learned potential PET-MAD (145 atoms): 6,028 s on 16 vCPUs (Intel Xeon)."]}